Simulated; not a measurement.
{"formula": "V2O3", "space_group": "C2/c", "property": "the thermal expansion, the Grüneisen parameter, and the volume and bulk modulus when warm", "method": {"name": "quasi-harmonic phonons, starting from the crystal as relaxed in r²SCAN+U (U = 1 eV on V)", "program": "The DFT code; the learned potential PET-OMat", "settings": {"functional": "r2SCAN+U", "axes": true}, "run_in": "r²SCAN+U", "in_general": "Phonons at a few wavevectors are calculated with the crystal pulled and pushed, after relaxing it in the chosen functional. Grüneisen's relation gives the expansion, at the volume of 0 K. Further anharmonicity and magnetic disorder are left out. For 50 simple crystals at 300 K, PBEsol and r²SCAN were typically 5–10% off measurement, and one time in ten a quarter off (Adachi, 2009; Corruccini and Gniewek, 1961; others). The DFT code gives the forces and stresses. Our own scripts take the compliance and the phonons by finite differences, and sum over the modes. Learned potentials, on structures that they relaxed, usually guide the choice of wavevectors and swelling."}, "structure": {"cell": {"a": 8.631, "b": 5.074, "c": 5.545, "beta": 123.34}, "sites": [["V", "8f", 0.0955, 0.2469, 0.0482], ["O", "4e", 0, 0.0696, 0.25], ["O", "8f", 0.1527, 0.4, 0.7579]], "relaxed_in": "r²SCAN+U (U = 1 eV on V)", "starting_structure": "a measured one from the Crystallography Open Database"}, "values": {"mean_linear_thermal_expansion_at_300_K_by_r²SCAN+U_in_10⁻⁶/K": null, "mean_linear_thermal_expansion_from_300_to_1000_K_by_r²SCAN+U_in_10⁻⁶/K": null, "mean_Grüneisen_parameter_at_300_K_by_r²SCAN+U": null, "thermal_pressure_coefficient_at_300_K_by_r²SCAN+U_in_MPa/K": null, "Reuss_bulk_modulus_at_300_K_by_r²SCAN+U_in_GPa": null, "heat_capacity_at_constant_pressure_at_300_K_by_r²SCAN+U_in_J/(K·mol_of_atoms)": null, "volume_at_300_K_with_vibrations_by_r²SCAN+U_in_Å³_per_atom": null, "mean_linear_thermal_expansion_at_300_K_in_the_full_quasi-harmonic_approximation_by_r²SCAN+U_in_10⁻⁶/K": null, "share_of_the_positive_part_of_the_expansion_at_300_K_that_modes_with_a_negative_Grüneisen_parameter_cancel_by_r²SCAN+U_in_%": null, "thermal_expansion_along_a_at_300_K_by_r²SCAN+U_in_10⁻⁶/K": null, "thermal_expansion_along_b_at_300_K_by_r²SCAN+U_in_10⁻⁶/K": null, "thermal_expansion_along_c_at_300_K_by_r²SCAN+U_in_10⁻⁶/K": null, "lowest_thermal_expansion_in_any_direction_at_300_K_by_r²SCAN+U_in_10⁻⁶/K": null, "highest_thermal_expansion_in_any_direction_at_300_K_by_r²SCAN+U_in_10⁻⁶/K": null}, "notes_on_the_results": {"notes": ["Thermal expansion, quasi-harmonic to first order, in the DFT code with r²SCAN+U. The expansion isn't settled, since its modes vary too much over the zone: a set of wavevectors and a finer one give mean linear coefficients of 5.3 and 5.1 × 10⁻⁶/K, and differ by up to 2.6 in one direction. The numbers that follow may be far off, and aren't counted as results. The phonons are frozen waves at 2 special wavevectors, in supercells of up to 40 atoms, with the crystal pulled and pushed by up to 0.8%. As a check, a set that samples the zone more coarsely (one special wavevector, in a supercell of 40 atoms) gives a mean coefficient of 5.3 × 10⁻⁶/K and a mean Grüneisen parameter of 1.11. In one direction the two sets differ by up to 2.6. Both sets were chosen by the learned potential PET-OMat, which gives 8.2 × 10⁻⁶/K for the mean coefficient, on a structure that the potential relaxed and DFT didn't.", "At 300 K the mean linear coefficient is 5.1 × 10⁻⁶/K: 5.4 along a, 5.8 along b and 1.1 along c. The mean coefficient is 3.5 at 200 K, 5.9 at 400 K, 6.4 at 500 K, 6.8 at 700 K, 7.0 at 1000 K and 7.1 at 1300 K, and averages 6.5 from 300 to 1000 K. The modes and the stiffness are kept as at 0 K, so a real crystal's coefficient usually rises further when hot. At 100 K these wavevectors give 0.9, which may be far off, since they stand poorly for the lowest modes.", "At 300 K the coefficient is the mean Grüneisen parameter, 1.06, times the heat capacity, 3.03 J/(K cm³), over three times the bulk modulus, 209.9 GPa by Reuss's bound, all at the volume that zero-point motion gives at 0 K. The first two multiply to the thermal pressure coefficient, by which the pressure rises at fixed volume: 3.20 MPa/K. The full quasi-harmonic approximation, which lets the crystal soften as it swells and here, as a simplification, takes each frequency as a straight line in the strain, gives 5.2 × 10⁻⁶/K, and in insulators tends to overshoot.", "The lowest third of the modes, at 218 cm⁻¹ on average and with 80% of their kinetic energy on V, have a Grüneisen parameter of 0.51, and add 1.0 × 10⁻⁶/K to the mean coefficient. For the middle third (384 cm⁻¹, 70% on O) those are 1.32 and 2.2, and for the highest (555 cm⁻¹, 89% on O) 1.57 and 1.9. In the coarser set of wavevectors the parameters differ from these by up to 0.31, and the frequencies by up to 2%. Modes with a negative Grüneisen parameter cancel 3% of what the rest adds. In the coarser set that share is 0%.", "In so low a symmetry the expansion's principal directions needn't be the cell's axes. The three principal coefficients are 1.0, 5.8 and 8.4 × 10⁻⁶/K at 300 K. The lowest lies at 50° to a, 90° to b and 6° to c, and the highest at 40° to a, 90° to b and 84° to c. At that rate β changes by −0.25° for each 1000 K.", "Zero-point motion changes the static crystal's volume by +0.69%, and warming to 300 K by a further +0.20%, which makes 10.23 Å³ per atom. That takes the bulk modulus from the static crystal's 214.8 GPa to 208.4. The heat capacity at 300 K is 18.7 J/(K·mol of atoms) at constant volume, and 18.7 at constant pressure.", "The calculated modes' frequencies follow, in cm⁻¹ at the volume of 0 K, with each one's Grüneisen parameter under an even pressure in brackets. At q = (1/2, 1/2, 1/2), which stands for 50.0% of the zone: 131 (−0.86), 175 (0.38), 193 (1.35), 197 (−0.01), 221 (0.60), 228 (0.49), 229 (0.50), 236 (0.85), 269 (1.19), 294 (1.51), 302 (1.13), 311 (1.03), 351 (1.41), 368 (1.48), 379 (1.25), 394 (0.74), 402 (1.81), 416 (1.02), 456 (1.50), 458 (1.44), 475 (1.35), 485 (1.82), 489 (2.19), 523 (1.82), 526 (1.47), 544 (1.45), 603 (1.46), 607 (1.51), 646 (1.07), 656 (1.24). At the zone-boundary point q = (1, 0, 0), which stands for 50.0% of the zone: 152 (−0.29), 162 (0.33), 177 (−0.43), 207 (0.75), 218 (1.09), 228 (0.76), 229 (0.05), 257 (0.85), 259 (0.52), 296 (0.88), 328 (1.05), 332 (0.82), 340 (1.43), 357 (1.55), 379 (1.03), 394 (1.46), 397 (1.82), 404 (1.97), 442 (0.86), 459 (1.74), 477 (1.62), 480 (1.94), 491 (2.30), 519 (1.93), 540 (1.16), 548 (1.37), 575 (1.25), 611 (1.43), 631 (1.40), 666 (1.05). Here q is in the reciprocal axes of the conventional cell.", "In DFT the crystal is stable at the wavevectors that were calculated, near the volume that zero-point motion gives it, and hasn't been tested elsewhere. It is stable throughout the zone in the learned potential PET-OMat, on a structure that the potential relaxed and DFT didn't. Left out are defects, melting and other changes of phase, and any anharmonicity beyond the modes' shift with strain. The spins keep their order at 0 K, so what its loss does to the volume, which makes Invar and other magnets shrink, is left out too. Heat's excitation of an ion's low-lying d or f levels isn't calculated, so where such levels are unequally filled the axes can be far off. Our test in r²SCAN+U gave FeF₂ +8.3 × 10⁻⁶/K along c, where the measured coefficient is negative (Journal of Applied Physics 41, 5130, 1970)."]}, "run_times": {"this_calculation": ["The learned potential PET-OMat, relaxation, and quasi-harmonic phonons in supercells (10-atom unit cell): 2.8 min on 4 vCPUs (AMD EPYC).", "r²SCAN+U single point, 302 runs (spin-polarised): from 30 s (20 atoms, 240 k-points) to 7.4 min (40 atoms, 128 k-points) on 16 vCPUs, summing to 16 h.", "Together these used 249 vCPU-hours."]}}